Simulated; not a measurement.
{"formula": "InSiTe", "space_group": "R-3m", "property": "point defect", "of": {"defect": "Te vacancy"}, "method": {"name": "r²SCAN+rVV10 supercell at one k-point, searched from several starting structures in PBEsol, corrected for its size, and set against HSE06's band edges", "program": "VASP 6.6.1, with our DFT code for the band edges and the permittivity, and pydefect 0.10.1 for the correction", "known_error": "Seven anion vacancies' levels were 0.6 eV from measured ones on average; formation energies were 0.5 eV off for Schottky and Frenkel pairs, nearly all in halides, and a like calculation of neutral oxygen vacancies was 0.8 eV off."}, "notes": ["Charges from +2 to −2 were calculated, in a supercell of 48 atoms whose images lie 10.9 Å apart. There, at one mean-value k-point, away from Γ, VASP relaxed 15 defect structures with PBEsol, and then, with r²SCAN+rVV10, the best at each charge that the defect held. A relaxation stops, often at its first step in the second functional, once it is predicted to gain under 4 meV more in the first or 8 meV in the second, and that gain is counted. One that runs out of steps may have up to 50 meV left. The size correction (after Kumagai and Oba) uses a static permittivity of 9.0 to 12.2 by axis.", "The remaining notes are on the crystal's structure and ground state.", "Without spin–orbit coupling, a narrow gap in r²SCAN+rVV10 of a compound of Sb, Te, Hg or Tl can be too wide as well as too narrow.", "With spin–orbit coupling a gap in r²SCAN+rVV10 is usually too narrow, so it needn't be nearer the real one than the gap without."], "caution": "Some of these results are doubtful; see the notes after them.", "structure": {"cell": {"a": 4.104, "c": 36.788}, "sites": [["In", "6c", 0, 0, 0.2463], ["Si", "6c", 0, 0, 0.1761], ["Te", "6c", 0, 0, 0.3799]], "relaxed_in": "r²SCAN+rVV10", "starting_structure": "a guess, made by putting other elements into a structure that a learned potential had relaxed, and scaling its cell"}, "values": {"host_band_gap_eV": 0.9, "stable_charges": [0, -1], "transition_levels": [{"charges": "0/-1", "above_valence_band_eV": 0.81, "below_conduction_band_eV": 0.09}], "formation_energy_with_fermi_level_at_valence_band_top_eV": {"+1": 1.16, "0": 0.63, "-1": 1.44, "-2": 2.53}, "formation_energy_with_fermi_level_in_mid_gap_eV": 0.63, "growth_for_these_energies": {"favours_the_defect": "most", "chemical_potentials_from_elements_at_0_K_eV": {"Te": -0.87}, "in_equilibrium_with": ["the phases into which the crystal would decompose, in its place", "solid InTe (structure by analogy)", "solid In₄Te₃ from the Materials Project"]}, "opposite_growth": {"chemical_potentials_from_elements_at_0_K_eV": {"Te": -0.35}, "in_equilibrium_with": ["the phases into which the crystal would decompose, in its place", "solid InTe (structure by analogy)", "solid In₇Te₁₀ from the Materials Project"], "adds_to_formation_energy_eV": 0.52}, "unpaired_electrons": {"0": 0, "-1": 1}}, "ground_state": {"method": "r²SCAN+rVV10", "program": "our DFT code", "energy_above_hull_meV_per_atom": 100, "magnetic_order": "none"}, "notes_on_the_results": {"notes": ["Aligned by the mean electrostatic potential, HSE06's valence-band top lies 0.18 eV below r²SCAN+rVV10's, and its conduction-band bottom 0.12 eV above r²SCAN+rVV10's, whose gap is 0.60 eV with the supercell's settings. These values leave out spin–orbit coupling, which narrows the ground state's gap by 0.11 eV. Unless it is said below, a deep level stays put while those edges move, so its depth changes by that edge's shift.", "At a charge of 0, its 3 nearest In (at first 2.80 Å away) move about 0.4 Å inwards. At a charge of −1, with one unpaired electron and 65% of the atoms' spin on two In and three Te, its 3 nearest In (at first 2.80 Å away) move by 0.3 to 0.6 Å inwards.", "At a charge of −2 it or the atoms near it can rearrange, but the best such structure that was found misses being stable by 0.18 eV where it comes nearest: its 3 nearest In (at first 2.80 Å away) move by 0.2 to 0.6 Å inwards.", "These energies put the crystal 100 meV per atom above its competing phases of other formulas, so it is taken as level with them, which narrows the chemical potentials' range or fixes them.", "With the Fermi level at the valence-band top, the formation energy is 1.64 eV at a charge of +2. By these runs that charge is never stable, and in a larger cell the defect may not keep it.", "No growth is in equilibrium with so unstable a crystal. Its own atoms' chemical potentials are on average 0.10 eV higher than those that are used, and one element's may be many times that, which would shift the formation energies, but not the levels.", "At a charge of +1, where it isn't stable, the last carriers may be the band's own, which only so small a cell holds near the defect. The level (0/−1) lies inside r²SCAN's own conduction band, and would leave the gap if it moved with that edge to HSE06's. The level (0/−1) lies so near the conduction-band bottom that the charge −1 may not be stable.", "The remaining notes are on the crystal's structure and ground state.", "The crystal's relaxation moved far from the starting structure."]}, "run_times": {"this_property": ["Our DFT code, r²SCAN single point, 2 runs (6 atoms): 5 s (256 k-points) and 7 s (64 k-points) on 4 vCPUs (AMD EPYC).", "Our DFT code, r²SCAN single point with band energies, 2 runs (6 atoms, 128 k-points): 5 s (bands at 3 k-points) and 8 s (bands at 89 k-points) on 4 vCPUs (AMD EPYC).", "Our DFT code, HSE06 single point with band energies (6 atoms, 100 k-points, bands at 1 k-point): 41 s on 16 vCPUs (AMD EPYC).", "Our DFT code, r²SCAN single point with band energies (6 atoms, 98 k-points, bands at 4 k-points): 6 s on 4 vCPUs (AMD EPYC).", "Our DFT code, r²SCAN DFPT Γ-point phonons, permittivity and Born charges with their ground state (6 atoms, 256 k-points, further k-points of its own for the field's response): 70 s on 16 vCPUs (AMD EPYC).", "pydefect, finite-size charge corrections, 16 runs: 2 to 3 s each on 4 vCPUs, summing to 43 s.", "Its runs, timed or not, include those on the perfect crystal, and any on an element, but not those behind its hull of competing phases."]}}